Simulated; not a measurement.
{"formula": "La3AlVS7", "space_group": "P6_3", "property": "surface energy and band edges", "of": {"face": "(0 0 0 1)", "terminations": ["Al, with 3 S (out of 4 S) at 0.88 Å and 3 S at 2.20 Å beneath it as cut", "S (out of 4 S), with V at 0.18 Å, 3 La at 1.33 Å, 3 S at 1.73 Å, 4 S at 3.05 Å and V at 3.25 Å beneath it as cut"]}, "method": {"name": "r²SCAN on a slab", "program": "dft"}, "notes": ["Those differ slightly, which adds to the error of any difference between the runs, and can by itself fail a check.", "The cut isn't flat, but goes round some atoms.", "The cut breaks 6.7 La–S (2.98 to 3.06 Å), 3.3 V–S (2.53 Å), 2.2 Al–S (2.22 Å) and 1.1 V–V (3.07 Å) bonds per nm², besides 3.3 La–S (3.72 Å) contacts, for the two new faces together.", "The slab's two sides differ, so its energy and stress are their means, and any pair of numbers is in the order of the terminations.", "The slab is bare and stoichiometric. A learned potential (PET-OMat) chose its cut.", "The remaining notes are on the crystal's structure and ground state.", "r²SCAN can choose the wrong magnetic order, or give one to a crystal that really has none."], "caution": "Some of these results are doubtful; see the notes after them.", "values": {"mean_surface_energy_J_per_m2": null, "ionisation_energy_eV": null, "electron_affinity_eV": null}, "structure": {"cell": {"a": 10.173, "c": 6.148}, "sites": [["La", "6c", 0.144, 0.3753, 0], ["Al", "2b", "1/3", "2/3", 0.4225], ["V", "2a", 0, 0, 0.3128], ["S", "2b", "1/3", "2/3", 0.7837], ["S", "6c", 0.0894, 0.2274, 0.5653], ["S", "6c", 0.1008, 0.5798, 0.2787]], "relaxed_in": "r²SCAN", "starting_structure": "a calculated one from the Materials Project", "slab": {"atoms": 72, "thickness_A": 18.4, "surface_cell": {"a": 10.17, "b": 10.17, "gamma": 120.0}}}, "ground_state": {"method": "r²SCAN", "program": "dft", "energy_above_hull_meV_per_atom": 0, "magnetic_order": "antiferromagnetic"}, "notes_on_the_results": {"notes": ["As cut, the slab has an electric field inside, from a polar cut or from charge that passes between its sides, and it wasn't relaxed. Another termination of this face needn't have one. Such a field tilts a slab's levels, and makes its energy depend on its thickness. So its figures are unreliable, and none is given as a value.", "The remaining notes are on the crystal's structure and ground state.", "Without a U, the gap in r²SCAN of a compound with moments on an open d shell can be several times too narrow."], "on_the_method": {"known_error": "None applies, since it gives no value."}}, "run_times": {"this_property": ["The learned potential PET-OMat, first guess at the structure, which DFT may not use (24 atoms): 12 s on 4 vCPUs (Intel Xeon).", "The learned potential PET-OMat, screening and relaxations of candidate slabs, 5 runs: from 78 s (at most 96 atoms, 1 face) to 4.8 min (at most 96 atoms, 12 faces) on 16 vCPUs, summing to 11 min.", "r²SCAN relaxation in a fixed cell, 4 runs (spin-polarised, cell with vacuum, 6 steps): from 77 s (48 atoms, 3 k-points) to 2.1 min (72 atoms, 6 k-points) on 16 vCPUs (AMD EPYC), summing to 6.7 min.", "r²SCAN single point, 12 runs (spin-polarised): from 24 s (48 atoms, 2 k-points, cell with vacuum) to 5.2 min (120 atoms, 4 k-points, cell with vacuum) on 16 vCPUs (AMD EPYC), summing to 23 min.", "r²SCAN single point, 2 runs (24 atoms, spin-polarised): 29 s (16 k-points) and 69 s (24 k-points) on 4 vCPUs (AMD EPYC).", "r²SCAN single point (120 atoms, 25 k-points, spin-polarised, cell with vacuum): 32 min on 32 vCPUs (Intel Xeon).", "r²SCAN single point with band energies, 2 runs (72 atoms, 8 k-points, bands at 17 k-points, spin-polarised, cell with vacuum): 4.6 to 5.7 min each on 16 vCPUs (AMD EPYC).", "r²SCAN single point with band energies (24 atoms, 16 k-points, bands at 1 k-point, spin-polarised): 34 s on 4 vCPUs (AMD EPYC).", "HSE06 single point with band energies (24 atoms, 16 k-points, bands at 3 k-points, spin-polarised): 2.1 min on 16 vCPUs (AMD EPYC).", "HSE06 single point, 2 runs (48 atoms, spin-polarised, cell with vacuum): 32 min (2 k-points) and 58 min (4 k-points) on 16 vCPUs (AMD EPYC).", "r²SCAN single point (72 atoms, 4 k-points, spin-polarised, cell with vacuum): 2.9 min on 16 vCPUs (AMD EPYC).", "Together these used 56 vCPU-hours.", "These runs were for 4 cuts of its faces together."]}}